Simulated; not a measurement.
{"formula": "NiTiTeO6", "space_group": "P-31c", "property": "electric field gradients and quadrupole couplings", "method": {"name": "r²SCAN+U (U = 2.4 eV on Ni and 1.4 eV on Ti)", "program": "our DFT code", "known_error": "In our tests on 74 crystals, none a known magnet or with a U, 83 quadrupole couplings lay typically 10% from the measured ones, but small ones can be far off, and in four salts with nearly degenerate d orbitals Fe's Mössbauer splittings were mostly 1.6 to 3 times too large."}, "notes": ["The gradients are for atoms at rest. Vzz is the tensor's principal value of largest size. A coupling is the size of eQVzz/h, for the isotope's tabulated quadrupole moment Q (Stone, IAEA, INDC(NDS)-0833, 2021).", "Spin–orbit coupling is left out, which can move the gradients at and beside Te. In our tests it moved some heavy elements' by next to nothing, and Bi's in Bi₂Se₃ by over half.", "The gradient at Ni is less sure than the known error says. In our repeats of gradients over 0.3 × 10²¹ V/m² that passed our other checks, our DFT code's and VASP's sizes differed by over a quarter at 17 of 48 sites of Ni and 12 of 44 of Ir, against 4% of all others.", "The gradients are those of the magnetic state, whose order, uneven filling of the orbitals or slight distortion can give a site a gradient or an asymmetry that the structure's symmetry forbids. Where it makes a site's atoms differ, the largest is given. An NQR line leaves out the hyperfine field of that order, which would split it.", "The remaining notes are on the crystal's structure and ground state.", "In our tests on oxides of divalent Mn or Ni, the gap in r²SCAN with a U was mostly too narrow, by up to 1.8 eV.", "r²SCAN+U can choose the wrong magnetic order, or give one to a crystal that really has none."], "structure": {"cell": {"a": 5.072, "c": 8.847}, "sites": [["Ni", "2b", 0, 0, 0], ["Ti", "2c", "1/3", "2/3", 0.25], ["Te", "2d", "2/3", "1/3", 0.25], ["O", "12i", 0.0059, 0.3554, 0.6324]], "relaxed_in": "r²SCAN+U (U = 2.4 eV on Ni and 1.4 eV on Ti)", "starting_structure": "a calculated one from the Alexandria database"}, "values": {"sites": {"Ni": {"Vzz_1e21_V_per_m2": -0.37, "asymmetry": 0.0, "isotope": "61Ni", "quadrupole_coupling_size_MHz": 1.46, "highest_NQR_line_MHz": 0.732}, "Ti": {"Vzz_1e21_V_per_m2": 3.11, "asymmetry": 0.0, "Vzz_axis": "along c", "isotope": "49Ti", "quadrupole_coupling_size_MHz": 18.6, "highest_NQR_line_MHz": 3.99}, "Te": {"Vzz_1e21_V_per_m2": 2.62, "asymmetry": 0.0}, "O": {"Vzz_1e21_V_per_m2": 9.9, "asymmetry": 0.71, "isotope": "17O", "quadrupole_coupling_size_MHz": 6.13, "highest_NQR_line_MHz": 1.7}}}, "ground_state": {"method": "r²SCAN+U", "program": "our DFT code", "energy_above_hull_meV_per_atom": 56, "magnetic_order": "antiferromagnetic"}, "run_times": {"this_property": ["Our DFT code, r²SCAN+U single point with electric field gradients (18 atoms, 320 k-points, spin-polarised): 29 s on 16 vCPUs (AMD EPYC)."]}}